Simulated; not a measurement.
{"formula": "Hf2MoGa", "space_group": "P4/mmm", "property": "Bader charges", "method": {"name": "r²SCAN, with Bader's analysis of the density", "program": "our DFT code", "known_error": "In our tests on over 100 crystals, our DFT code's and VASP's mean charges of an element differed by 0.01 e in the median, and by about 0.3 e at most, in perchlorates, where our DFT code's match a calculation with all the electrons."}, "notes": ["A Bader charge is not an oxidation state: in a salt it's usually smaller, and in an alloy it also counts how the atoms share the space.", "Our own script averages the atoms' charges, and gives any maximum of the density on a bond between two like atoms of a non-metal or metalloid to those atoms.", "Electrons between the atoms, as in an electride, count as an atom's unless the density has a maximum there.", "The values leave out spin–orbit coupling."], "values": {"mean_charges_e": {"Hf": 1.15, "Mo": -1.09, "Ga": -1.2}, "mean_basin_volumes_Å3": {"Hf": 15.2, "Mo": 21.9, "Ga": 20.1}}, "structure": {"cell": {"a": 4.54, "c": 3.509}, "sites": [["Hf", "2e", 0, 0.5, 0.5], ["Mo", "1a", 0, 0, 0], ["Ga", "1c", 0.5, 0.5, 0]], "relaxed_in": "r²SCAN", "starting_structure": "a calculated one from the Alexandria database"}, "ground_state": {"method": "r²SCAN", "program": "our DFT code", "energy_above_hull_meV_per_atom": 52, "magnetic_order": "none"}, "run_times": {"this_property": ["Our DFT code, r²SCAN single point with Bader charges (4 atoms, 2,880 k-points): 28 s on 4 vCPUs (AMD EPYC)."]}}